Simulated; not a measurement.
{"material": "Ag(111) on Ta-ended TaB₂(0001) (aluminium diboride structure)", "family": "metal films on borides", "design": {"metal": "Ag(111)", "substrate": "TaB2(0001):Ta"}, "interface": "Ag(111) on Ta-ended TaB₂(0001) (aluminium diboride structure)", "metal_structure": "fcc", "model": "A clean film on a clean face, at 0 K. It is strained to a common cell with at least six of its atoms to a layer, and never to a smaller one or a multiple of that, even where the two lattices match, so it usually meets the face at many different sites. The work of adhesion is the work to part them, or twice the metal's surface energy if that is less. The contact angle follows from it by the Young–Dupré equation.", "method": "r²SCAN+rVV10 with PAW at 450 eV, in the DFT code. The learned potential PET-MAD searched for the face's reconstruction and the film's placing, and DFT relaxed the lowest that it found, with the ceramic's lower half held and the film's outer layers rigid. There is no dipole correction. Each material's crystal and surface energy, and an insulator's band edges, were calculated once beforehand, and aren't among this design's timed runs.", "check_against_measurements": {"summary": "The work of adhesion was compared with published wetting, mostly read at second hand (Samsonov 1973, Passerone 2006 and 2007, and others). Nearly all is of liquid drops, whose works were divided by 0.78, the median ratio of the liquids' measured tensions to the calculated surface energies. On 18 pairs, changes were 1.21 J/m² off, against 1.36 for predicting none. All 18 were calculated to wet fully, though 13 were measured at over 90°, perhaps on oxidised faces. Each value is then twice the metal's surface energy, whatever the substrate. With one disputed pair, Cu on TiB₂, the method is no better than predicting no change. The height is unchecked. Those pairs are all on TiB₂, ZrB₂ and HfB₂, so the other borides are unchecked, as are films of Sb, Bi and compounds.", "properties": {"work of adhesion": {"bar": "missed, with an error in a change of 1.21 J/m² where at most 0.45 was allowed, and 55% of signs right where 80% were needed", "least_change_taken_as_resolved": "1.3 J/m²"}}}, "known_limit": "The work to part is the strained film's, while the metal's surface energy is the unstrained one. The contact angle, the cap on the work of adhesion and any interface energy therefore mix the two, and may be biased where the strain changes the film's area by over 5%, as it does in this cell. The size of that bias wasn't calculated.", "work_of_adhesion_J_per_m2": 2.48, "work_to_part_J_per_m2": 3.23, "work_to_part_before_sides_relax_J_per_m2": 3.31, "work_to_part_by_PET_MAD_J_per_m2": 2.47, "contact_angle_degrees": 0, "metal_surface_energy_J_per_m2": 1.24, "ceramic_surface_energy_mean_of_both_faces_J_per_m2": 2.98, "first_layer_above_highest_ceramic_atom_angstrom": 2.47, "first_layer_to_nearest_ceramic_atom": {"Ag–B": {"least_angstrom": 3.92, "mean_angstrom": 4.15}, "Ag–Ta": {"least_angstrom": 2.74, "mean_angstrom": 2.81}}, "area_angstrom2": 57.7, "film_principal_strains": [-0.0555, -0.0555], "angle_as_laid_between_film_shortest_in_plane_bond_and_face_shortest_repeat_degrees": 19.1, "k_mesh": [4, 4, 1], "structure_relaxed_by_PET_MAD": {"cell_angstrom": [[-6.172, -5.346, 0.0], [1.543, -8.018, 0.0], [0.0, 0.0, 29.017]], "elements": ["B", "B", "B", "B", "B", "B", "B", "B", "B", "B", "B", "B", "B", "B", "Ta", "Ta", "Ta", "Ta", "Ta", "Ta", "Ta", "B", "B", "B", "B", "B", "B", "B", "B", "B", "B", "B", "B", "B", "B", "Ta", "Ta", "Ta", "Ta", "Ta", "Ta", "Ta", "B", "B", "B", "B", "B", "B", "B", "B", "B", "B", "B", "B", "B", "B", "Ta", "Ta", "Ta", "Ta", "Ta", "Ta", "Ta", "Ag", "Ag", "Ag", "Ag", "Ag", "Ag", "Ag", "Ag", "Ag", "Ag", "Ag", "Ag", "Ag", "Ag", "Ag", "Ag", "Ag", "Ag", "Ag", "Ag", "Ag", "Ag", "Ag", "Ag", "Ag", "Ag", "Ag", "Ag", "Ag", "Ag", "Ag", "Ag", "Ag", "Ag", "Ag", "Ag"], "positions_angstrom": [[-3.087, -8.909, 5.5], [-4.63, -6.236, 5.5], [-1.544, -6.236, 5.5], [-3.087, -3.564, 5.5], [-0.0, -3.564, 5.5], [-0.0, -8.909, 5.5], [-4.63, -11.582, 5.5], [-1.543, -9.8, 5.5], [-3.086, -7.128, 5.5], [0.0, -7.128, 5.5], [-1.543, -4.455, 5.5], [-4.629, -9.8, 5.5], [0.0, -1.782, 5.5], [-4.629, -4.455, 5.5], [-3.086, -10.691, 7.149], [-4.629, -8.018, 7.149], [-1.543, -8.018, 7.149], [-3.086, -5.346, 7.149], [0.0, -5.346, 7.149], [-1.543, -2.673, 7.149], [-0.0, -0.0, 7.149], [-3.086, -8.909, 8.772], [-4.629, -6.236, 8.772], [-1.543, -6.236, 8.772], [-3.086, -3.564, 8.772], [0.0, -3.564, 8.772], [0.0, -8.909, 8.772], [-4.629, -11.582, 8.772], [-1.543, -9.8, 8.772], [-3.086, -7.127, 8.772], [-0.0, -7.127, 8.772], [-1.543, -4.455, 8.772], [-4.629, -9.8, 8.772], [-0.0, -1.782, 8.772], [-4.629, -4.455, 8.772], [-3.089, -10.688, 10.431], [-4.632, -8.019, 10.431], [-1.539, -8.015, 10.431], [-3.082, -5.346, 10.431], [0.001, -5.345, 10.434], [-1.542, -2.676, 10.431], [0.001, 0.005, 10.431], [-3.09, -8.901, 12.074], [-4.629, -6.234, 12.059], [-1.536, -6.239, 12.082], [-3.088, -3.567, 12.075], [-0.007, -3.565, 12.083], [0.007, -8.906, 12.075], [-4.627, -11.571, 12.083], [-1.543, -9.797, 12.059], [-3.082, -7.129, 12.076], [0.008, -7.121, 12.083], [-1.543, -4.46, 12.082], [-4.636, -9.792, 12.084], [-0.006, -1.779, 12.076], [-4.626, -4.445, 12.076], [-3.077, -10.661, 13.613], [-4.647, -7.997, 13.614], [-1.523, -8.036, 13.612], [-3.092, -5.369, 13.613], [0.001, -5.345, 13.655], [-1.568, -2.679, 13.612], [1.572, -8.011, 13.614], [-2.098, -7.022, 16.138], [-2.512, -4.347, 16.145], [-1.531, -9.781, 16.073], [0.012, -5.32, 16.432], [-0.403, -2.647, 16.138], [0.424, -7.996, 16.153], [-4.05, -8.977, 16.153], [-4.616, -6.217, 16.083], [-3.638, -11.652, 16.146], [-2.552, -8.583, 18.618], [-3.079, -5.904, 18.627], [-2.052, -11.256, 18.616], [-0.512, -6.822, 18.736], [-1.027, -4.116, 18.735], [0.012, -9.487, 18.617], [-4.598, -10.37, 18.737], [-5.12, -7.698, 18.628], [-4.11, -13.053, 18.632], [-3.073, -10.071, 21.164], [-3.587, -7.398, 21.164], [-4.102, -4.725, 21.164], [-1.016, -8.289, 21.164], [-1.53, -5.616, 21.164], [-2.044, -2.944, 21.164], [1.042, -6.507, 21.164], [0.528, -3.834, 21.164], [0.013, -1.162, 21.164], [-2.044, -7.101, 23.517], [-2.559, -4.428, 23.517], [-1.53, -9.774, 23.517], [0.013, -5.319, 23.517], [-0.501, -2.647, 23.517], [0.528, -7.992, 23.517], [-4.102, -8.883, 23.517], [-4.616, -6.21, 23.517], [-3.588, -11.556, 23.517]]}, "structure_relaxed_by_DFT": {"cell_angstrom": [[-6.172, -5.346, 0.0], [1.543, -8.018, 0.0], [0.0, 0.0, 29.017]], "elements": ["B", "B", "B", "B", "B", "B", "B", "B", "B", "B", "B", "B", "B", "B", "Ta", "Ta", "Ta", "Ta", "Ta", "Ta", "Ta", "B", "B", "B", "B", "B", "B", "B", "B", "B", "B", "B", "B", "B", "B", "Ta", "Ta", "Ta", "Ta", "Ta", "Ta", "Ta", "B", "B", "B", "B", "B", "B", "B", "B", "B", "B", "B", "B", "B", "B", "Ta", "Ta", "Ta", "Ta", "Ta", "Ta", "Ta", "Ag", "Ag", "Ag", "Ag", "Ag", "Ag", "Ag", "Ag", "Ag", "Ag", "Ag", "Ag", "Ag", "Ag", "Ag", "Ag", "Ag", "Ag", "Ag", "Ag", "Ag", "Ag", "Ag", "Ag", "Ag", "Ag", "Ag", "Ag", "Ag", "Ag", "Ag", "Ag", "Ag", "Ag", "Ag", "Ag"], "positions_angstrom": [[-3.087, -8.909, 5.5], [-4.63, -6.236, 5.5], [-1.544, -6.236, 5.5], [-3.087, -3.564, 5.5], [-0.0, -3.564, 5.5], [-0.0, -8.909, 5.5], [-4.63, -11.582, 5.5], [-1.543, -9.8, 5.5], [-3.086, -7.128, 5.5], [0.0, -7.128, 5.5], [-1.543, -4.455, 5.5], [-4.629, -9.8, 5.5], [0.0, -1.782, 5.5], [-4.629, -4.455, 5.5], [-3.086, -10.691, 7.149], [-4.629, -8.018, 7.149], [-1.543, -8.018, 7.149], [-3.086, -5.346, 7.149], [0.0, -5.346, 7.149], [-1.543, -2.673, 7.149], [0.0, -0.0, 7.149], [-3.086, -8.909, 8.772], [-4.629, -6.236, 8.772], [-1.543, -6.236, 8.772], [-3.086, -3.564, 8.772], [0.0, -3.564, 8.772], [0.0, -8.909, 8.772], [-4.629, -11.582, 8.772], [-1.543, -9.8, 8.772], [-3.086, -7.127, 8.772], [0.0, -7.127, 8.772], [-1.543, -4.455, 8.772], [-4.629, -9.8, 8.772], [0.0, -1.782, 8.772], [-4.629, -4.455, 8.772], [-3.088, -10.691, 10.423], [-4.631, -8.02, 10.423], [-1.542, -8.018, 10.423], [-3.085, -5.347, 10.423], [-0.0, -5.346, 10.424], [-1.543, -2.674, 10.423], [-0.0, 0.0, 10.424], [-3.091, -8.907, 12.078], [-4.63, -6.238, 12.062], [-1.538, -6.237, 12.086], [-3.089, -3.57, 12.078], [-0.003, -3.572, 12.087], [0.004, -8.91, 12.08], [-4.634, -11.579, 12.088], [-1.544, -9.8, 12.06], [-3.084, -7.131, 12.079], [0.002, -7.122, 12.087], [-1.54, -4.46, 12.086], [-4.636, -9.801, 12.088], [-0.005, -1.783, 12.08], [-4.629, -4.45, 12.079], [-3.075, -10.67, 13.598], [-4.643, -7.998, 13.601], [-1.531, -8.04, 13.598], [-3.098, -5.367, 13.598], [-0.002, -5.348, 13.645], [-1.568, -2.676, 13.597], [1.567, -8.018, 13.6], [-2.104, -7.021, 16.108], [-2.51, -4.344, 16.114], [-1.532, -9.788, 15.983], [0.012, -5.326, 16.388], [-0.398, -2.65, 16.108], [0.413, -8.004, 16.121], [-4.044, -8.989, 16.12], [-4.619, -6.222, 15.997], [-3.64, -11.664, 16.118], [-2.555, -8.579, 18.558], [-3.081, -5.898, 18.571], [-2.05, -11.249, 18.551], [-0.513, -6.815, 18.69], [-1.024, -4.11, 18.684], [0.004, -9.48, 18.554], [-4.598, -10.365, 18.687], [-5.122, -7.689, 18.574], [-4.11, -13.049, 18.576], [-3.073, -10.071, 21.078], [-3.587, -7.398, 21.078], [-4.102, -4.725, 21.078], [-1.015, -8.289, 21.078], [-1.53, -5.616, 21.078], [-2.044, -2.943, 21.078], [1.042, -6.507, 21.078], [0.528, -3.834, 21.078], [0.013, -1.162, 21.078], [-2.044, -7.101, 23.431], [-2.558, -4.428, 23.431], [-1.53, -9.774, 23.431], [0.013, -5.319, 23.431], [-0.501, -2.646, 23.431], [0.528, -7.992, 23.431], [-4.102, -8.883, 23.431], [-4.616, -6.21, 23.431], [-3.587, -11.556, 23.431]]}, "work_of_adhesion_is_capped": "The calculated work to part is larger than the metal's own work of cohesion, so the work of adhesion is the latter. The work to part is the interface's, and a margin of under about 0.1 J/m² doesn't settle which would break first.", "run_times": ["search of a film's placings with PET-MAD (99 atoms): 43 s on 16 vCPUs (Intel Xeon).", "r²SCAN+rVV10 relaxation of a slab, 5 runs (36 to 99 atoms): 40 to 156 s each on 16 vCPUs (AMD EPYC, Intel Xeon)."]}